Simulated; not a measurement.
{"formula": "ZnV2O6", "space_group": "P-1", "property": "Seebeck coefficient against doping and temperature", "of": {"carriers": "electrons"}, "method": {"name": "Boltzmann equation at a constant relaxation time, on HSE06's bands with spin–orbit coupling, as our own script fitted them to its levels and r²SCAN's", "program": "The DFT code and BoltzTraP2 26.3.1", "known_error": "In our only tests with gaps over 1 eV in r²SCAN, on three oxides and TiCoSb, whose gaps reach 2.2 eV, it fell short of all 14 measured coefficients, typically by a third. Our checks add no k-points between the lines that a note describes, so a value can occasionally be off by several times what they show, above all where many bands cross near an edge, as in a supercell."}, "notes": ["Each mass is that of one parabolic band with as many electrons and the same conductivity or Seebeck coefficient.", "The values without an axis are for grains of all orientations side by side. In so low a symmetry the axes are the conductivity's principal ones, which are found anew at each doping and temperature.", "While one sign of carrier conducts, the coefficient depends on how the relaxation time changes with energy, and not on its length. The second set of values has scattering in proportion to the density of states, which in doped crystals missed measurements by more, nearly always falling short, and sometimes had the wrong sign.", "Doping only moves the Fermi level in the static crystal's bands, which is crude at 10²¹ per cm³. Phonon drag and polarons are left out, and whether the crystal can be so doped or so heated isn't calculated.", "The remaining notes are on the crystal's structure and ground state.", "In our tests on thirteen oxides of pentavalent V, the gap in r²SCAN was from 13% narrower than the measured one to 30% wider, and more often wider."], "caution": "Some of these results are doubtful; see the notes after them.", "structure": {"cell": {"a": 4.829, "b": 7.187, "c": 8.883, "alpha": 102.28, "beta": 90.15, "gamma": 93.1}, "sites": [["Zn", "1a", 0, 0, 0], ["Zn", "2i", 0.0208, 0.023, 0.6688], ["V", "2i", 0.1233, 0.5836, 0.7632], ["V", "2i", 0.4552, 0.7126, 0.1064], ["V", "2i", 0.4575, 0.7132, 0.471], ["O", "2i", 0.1074, 0.8222, 0.8003], ["O", "2i", 0.1687, 0.8431, 0.1407], ["O", "2i", 0.1714, 0.8452, 0.4821], ["O", "2i", 0.1936, 0.521, 0.2534], ["O", "2i", 0.3018, 0.5286, 0.9228], ["O", "2i", 0.301, 0.5264, 0.5856], ["O", "2i", 0.3459, 0.1666, 0.3936], ["O", "2i", 0.3493, 0.1651, 0.9878], ["O", "2i", 0.3722, 0.2205, 0.7013]], "relaxed_in": "r²SCAN", "starting_structure": "a calculated one from the Open Quantum Materials Database"}, "values": {"net_doping_per_cm3": [1e+18, 1e+19, 1e+20, 1e+21], "seebeck_coefficient_microvolt_per_K": {"300 K": [-681, -483, -285, -113], "600 K": [-758, -560, -362, -170], "900 K": [-794, -596, -398, -201]}, "seebeck_coefficient_with_scattering_by_density_of_states_microvolt_per_K": {"300 K": [-654, -455, -256, -68], "600 K": [-714, -516, -318, -124], "900 K": [-753, -555, -356, -160]}, "seebeck_coefficient_by_axis_microvolt_per_K": {"best conducting": {"300 K": [-690, -491, -294, -120], "600 K": [-766, -567, -369, -176], "900 K": [-800, -601, -403, -205]}, "second": {"300 K": [-666, -467, -270, -96], "600 K": [-742, -543, -346, -156], "900 K": [-780, -582, -384, -188]}, "third": {"300 K": [-673, -474, -276, -99], "600 K": [-747, -548, -351, -161], "900 K": [-795, -597, -399, -206]}}, "conductivity_over_relaxation_time_1e18_per_ohm_m_s": {"300 K": [0.0089, 0.089, 0.88, 8.3], "600 K": [0.0077, 0.077, 0.77, 7.2], "900 K": [0.0062, 0.062, 0.62, 5.7]}, "conductivity_over_relaxation_time_by_axis_1e18_per_ohm_m_s": {"best conducting": {"300 K": [0.017, 0.17, 1.7, 17], "600 K": [0.016, 0.16, 1.6, 15], "900 K": [0.013, 0.13, 1.3, 12]}, "second": {"300 K": [0.0081, 0.081, 0.8, 6.5], "600 K": [0.0062, 0.062, 0.61, 5.3], "900 K": [0.0047, 0.046, 0.46, 4.1]}, "third": {"300 K": [0.0018, 0.018, 0.17, 1.5], "600 K": [0.0014, 0.014, 0.14, 1.2], "900 K": [0.0011, 0.011, 0.11, 0.98]}}, "fermi_level_above_the_conduction_band_bottom_eV": {"300 K": [-0.15, -0.09, -0.03, 0.07], "600 K": [-0.35, -0.23, -0.11, 0.03], "900 K": [-0.57, -0.39, -0.21, -0.01]}, "conductivity_mass_in_electron_masses": {"300 K": [3.2, 3.2, 3.2, 3.4], "600 K": [3.6, 3.6, 3.7, 3.9], "900 K": [4.5, 4.5, 4.5, 4.9]}, "seebeck_mass_in_electron_masses": {"300 K": [4.3, 4.3, 4.2, 4.2], "600 K": [3.9, 3.9, 3.9, 3.7], "900 K": [3.4, 3.4, 3.4, 3.2]}, "highest_power_factor_over_relaxation_time_1e10_W_per_m_K2_s": {"300 K": 11, "600 K": 21, "900 K": 23}, "doping_at_that_power_factor_per_cm3": {"300 K": 1e+21, "600 K": 1e+21, "900 K": 1e+21}, "seebeck_coefficient_at_that_power_factor_microvolt_per_K": {"300 K": -115, "600 K": -173, "900 K": -201}, "gap_of_these_bands_eV": 3.66}, "ground_state": {"method": "r²SCAN", "program": "dft", "energy_above_hull_meV_per_atom": 10, "magnetic_order": "none"}, "notes_on_the_results": {"notes": ["The bands are r²SCAN's, corrected by a fit to HSE06's own levels at 50 k-points. Near the edges the fit misses a point that is left out of it by about 8 meV, on average.", "The bands have a gap of 3.66 eV, against a gap of 2.46 eV in r²SCAN with spin–orbit coupling.", "Within 0.3 eV of their bottom, the conduction bands have minima at the zone-boundary point k = (0.5, 0, 0) (one valley), at the zone-boundary point k = (0.5, −0.5, 0) (one valley, 0.09 eV higher) and at a point near k = (0.31, −0.28, 0.02) (2 valleys, 0.27 eV higher). Here k is in the reciprocal axes of the conventional cell. Valleys with a barrier of under 15 meV between them count as one. Where two bands cross, the interpolation can make the crossing look like a valley.", "The sums count the calculated bands' states within 1.2 eV of the band edges, with BoltzTraP2's limit on the Fermi function's argument (fd._FD_XMAX) set to 60. For the second set, our script finds the mean squared velocity at each energy in bins of 0.005 meV, on up to eight randomly shifted k-meshes.", "BoltzTraP2 interpolated the bands from 1,012 k-points that symmetry leaves distinct, and misses further points near the edges by about 1 meV. The crystal's lattice planes lie up to 8.7 Å apart, so each k-point near a band edge was put on a line of 16 across the zone, at right angles to those planes. As a check, the sums were repeated with lines of half as many, and with a Fourier series that is smoother from one line to the next, each time with other random shifts. That changes the given tables of Seebeck coefficients and conductivities by 2% or less, with a coefficient's size taken as at least 86 μV/K and at most 500.", "The highest power factor is sought among the dopings of 10¹⁷ to 10²¹ per cm³ that give the coefficient the carriers' own sign, and leave the Fermi level within 0.5 eV of the gap. At 900 K it is still rising at one of those limits."]}, "run_times": {"this_property": ["r²SCAN+SOC single point with band energies, 8 runs (27 atoms, 36 k-points): from 32 s (bands at 8 k-points) to 1.7 min (bands at 55 k-points) on 16 vCPUs, summing to 7.0 min.", "Gaussian-process model of a hybrid's correction to the bands, 4 runs: 2 to 4 s each on 4 vCPUs (AMD EPYC), summing to 12 s.", "HSE06+SOC single point with band energies, 6 runs (27 atoms, 12 k-points, light settings): from 77 s to 2.6 min (both of those: bands at 6 k-points) on 32 vCPUs (Intel Xeon), summing to 12 min.", "r²SCAN+SOC single point with band energies, 11 runs (27 atoms, 36 k-points): from 72 s (bands at 65 k-points) to 7.8 min (bands at 66 k-points) on 16 vCPUs (Intel Xeon), summing to 38 min.", "BoltzTraP2, band interpolation and Boltzmann transport, 3 runs (27 atoms, 26 bands): from 28 s (508 irreducible k-points) to 47 s (1,012 irreducible k-points) on 4 vCPUs (Intel Xeon), summing to 1.9 min.", "BoltzTraP2, band interpolation and search for valleys (27 atoms, 26 bands, 295 irreducible k-points): 4 s on 4 vCPUs (Intel Xeon).", "Together these used 18 vCPU-hours."]}}